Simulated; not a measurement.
{"formula": "Ga4As3N", "space_group": "P-43m", "property": "vacancy", "of": {"defect": "As vacancy", "charge": 0}, "method": {"name": "r²SCAN supercell, relaxed in a fixed cell", "program": "dft", "known_error": "In 25 pure metals the vacancy's energy was 0.3 eV from the measured one on average and up to 1.1 eV off; no alloy or metallic compound was checked, and of magnetic compounds only two oxides, whose O vacancies were 0.3 and 0.9 eV too high."}, "notes": ["It is in a supercell of 48 atoms that repeats every 9.3 Å.", "Its cell was run without spin, so no moment was looked for.", "In the compound the chemical potential of As is at most its element's, and wherever it is lower, the vacancy costs less by as much."], "caution": "The crystal's structure or ground state is in some doubt; see the notes after the results.", "values": {"formation_energy_with_its_atom_put_in_its_element_eV": 2.36, "the_same_with_no_atom_moved_eV": 2.86, "element_as": "black As (space group Cmce, not its usual form)", "change_of_net_moment_muB": null}, "structure": {"cell": {"a": 5.374}, "sites": [["Ga", "4e", 0.2226, 0.2226, 0.2226], ["As", "3c", 0, 0.5, 0.5], ["N", "1a", 0, 0, 0]], "relaxed_in": "r²SCAN", "starting_structure": "an ordered model of a disordered alloy, made by putting other elements into a structure from the Materials Project or the Crystallography Open Database and relaxing it with the learned potential PET-OMat"}, "ground_state": {"method": "r²SCAN", "program": "dft", "energy_above_hull_meV_per_atom": 221, "magnetic_order": "none"}, "notes_on_the_results": {"notes": ["Relaxing moves the nearest atoms: 4 Ga by 0.31 Å inwards on average. The distances that shorten by 0.4 Å or more, to under 3.6 Å, are 2 Ga–Ga from 3.82 to 2.80 Å.", "A learned potential (PET-OMat) gave DFT its first guess, and found no other low minimum by pushing the atoms around this vacancy. From the undistorted crystal, DFT reached the same energy.", "The remaining notes are on the crystal's structure and ground state.", "The ground state's bands, in r²SCAN, touch or overlap only slightly, and that functional can close a real gap."]}, "run_times": {"this_property": ["The learned potential PET-OMat, relaxations of a supercell with a vacancy (47 atoms, 1 defect position): 34 s on 16 vCPUs (Intel Xeon).", "r²SCAN relaxation in a fixed cell, 3 runs (18 k-points): from 48 s (48 atoms, 5 steps) to 81 s (47 atoms, 10 steps) on 16 vCPUs (AMD EPYC), summing to 3.0 min.", "r²SCAN single point, 3 runs: from 21 s (47 atoms, 18 k-points) to 3.1 min (47 atoms, 192 k-points) on 16 vCPUs (AMD EPYC), summing to 4.0 min.", "r²SCAN single point (8 atoms, 108 k-points): 6 s on 4 vCPUs (AMD EPYC).", "Together these used 2.0 vCPU-hours.", "Its runs, timed or not, include those on the perfect crystal, but not any shared ones behind its element's energy."]}}